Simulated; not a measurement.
{"formula": "Zr2TaC3", "space_group": "Pnma", "property": "electric field gradients and quadrupole couplings", "method": {"name": "r²SCAN", "program": "dft", "known_error": "In our tests on 74 crystals, 83 quadrupole couplings of various elements lay typically 10% from the measured ones, and within 25% four times in five, though small ones can be far off."}, "notes": ["The gradients are for atoms at rest. Vzz is the tensor's principal value of largest size. A coupling is the size of eQVzz/h, for the isotope's tabulated quadrupole moment Q (Stone, IAEA, INDC(NDS)-0833, 2021). A site's number counts its element's sites in the structure's order.", "Spin–orbit coupling is left out, which can move the gradients at and beside Ta. In our tests it moved some heavy elements' by next to nothing, and Bi's in Bi₂Se₃ by over half."], "caution": "Some of these results are doubtful; see the notes after them.", "structure": {"cell": {"a": 6.532, "b": 4.621, "c": 9.795}, "sites": [["Zr", "4c", 0.1242, 0.25, 0.2489], ["Zr", "4c", 0.1268, 0.25, 0.9166], ["Ta", "4c", 0.1248, 0.25, 0.5833], ["C", "4c", 0.3666, 0.25, 0.4209], ["C", "4c", 0.3753, 0.25, 0.7499], ["C", "4c", 0.3815, 0.25, 0.0798]], "relaxed_in": "r²SCAN", "starting_structure": "a guess, made by putting other elements into a known structure and scaling its cell"}, "values": {"sites": {"Zr1": {"Vzz_1e21_V_per_m2": 1.82, "asymmetry": 0.91, "isotope": "91Zr", "quadrupole_coupling_size_MHz": 7.74, "highest_NQR_line_MHz": 2.08}, "Zr2": {"Vzz_1e21_V_per_m2": 1.01, "asymmetry": 0.53, "isotope": "91Zr", "quadrupole_coupling_size_MHz": 4.3, "highest_NQR_line_MHz": 1.23}, "Ta": {"Vzz_1e21_V_per_m2": 8.09, "asymmetry": 0.74, "Vzz_axis": "along b (towards a neighbouring C)", "isotope": "181Ta", "quadrupole_coupling_size_MHz": 620, "highest_NQR_line_MHz": 125}, "C1": {"Vzz_1e21_V_per_m2": 0.05, "asymmetry": 0.67}, "C2": {"Vzz_1e21_V_per_m2": 0.43, "asymmetry": 0.06}, "C3": {"Vzz_1e21_V_per_m2": 0.4, "asymmetry": 0.59}}}, "ground_state": {"method": "r²SCAN", "program": "dft", "energy_above_hull_meV_per_atom": 21, "magnetic_order": "none"}, "notes_on_the_results": {"notes": ["By Löwdin's projections, Ta's d orbitals hold 3.60 electrons, and dxy + dx²−y² − (dxz + dyz)/2 − dz² is +0.04, with z along the axis of Vzz. These counts move charge from anions to cations, so they compare only between sites with like neighbours, and to about 0.03 electron. A positive imbalance makes Vzz more positive, but uneven p orbitals, which aren't counted, often outweigh it.", "At Zr1, Zr2, C1, C2 and C3, a coarser mesh of k-points may change the gradient by up to a quarter, or by 0.04 × 10²¹ V/m² where it is small.", "Where the asymmetry is near 1, Vzz's sign and axis say little.", "The remaining notes are on the crystal's structure and ground state.", "The crystal lies 21 meV per atom above another structure of this formula, one from our own calculations in space group C2/m."]}, "run_times": {"this_property": ["r²SCAN single point with electric field gradients, 2 runs (24 atoms): 15 s (320 k-points) and 28 s (660 k-points) on 16 vCPUs (AMD EPYC).", "r²SCAN single point (24 atoms, 320 k-points): 23 s on 16 vCPUs (AMD EPYC).", "Together these used 18 vCPU-minutes."]}}